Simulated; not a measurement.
{"formula": "MgV2O6", "space_group": "C2/m", "property": "Seebeck coefficient against doping and temperature", "of": {"carriers": "electrons"}, "method": {"name": "Boltzmann equation at a constant relaxation time, on r²SCAN's bands with spin–orbit coupling", "program": "The DFT code and BoltzTraP2 26.3.1", "known_error": "In our only tests with gaps over 1 eV in r²SCAN, on three oxides and TiCoSb, whose gaps reach 2.2 eV, it fell short of all 14 measured coefficients, typically by a third."}, "notes": ["BoltzTraP2 interpolated the bands from 390 k-points that symmetry leaves distinct, and misses further points near the edges by about 1 meV.", "Each mass is that of one parabolic band with as many electrons and the same conductivity or Seebeck coefficient.", "The values without an axis are for grains of all orientations side by side. In so low a symmetry the axes are the conductivity's principal ones, which are found anew at each doping and temperature.", "While one sign of carrier conducts, the coefficient depends on how the relaxation time changes with energy, and not on its length. The second set of values has scattering in proportion to the density of states, which in doped crystals missed measurements by more, nearly always falling short, and sometimes had the wrong sign.", "Doping only moves the Fermi level in the static crystal's bands, which is crude at 10²¹ per cm³. Phonon drag and polarons are left out, and whether the crystal can be so doped or so heated isn't calculated.", "The remaining notes are on the crystal's structure and ground state.", "A real form can lie above another if it is made at high pressure or temperature. DFT can also misrank two forms, as r²SCAN puts rutile above anatase, and hcp Co above bcc.", "In our tests on thirteen oxides of pentavalent V, the gap in r²SCAN was from 13% narrower than the measured one to 30% wider, and more often wider."], "caution": "Some of these results are doubtful; see the notes after them.", "structure": {"cell": {"a": 9.326, "b": 3.44, "c": 6.784, "beta": 111.57}, "sites": [["Mg", "2a", 0, 0, 0], ["V", "4i", 0.1952, 0, 0.6596], ["O", "4i", 0.0417, 0, 0.7267], ["O", "4i", 0.3085, 0, 0.4364], ["O", "4i", 0.3489, 0, 0.8854]], "relaxed_in": "r²SCAN", "starting_structure": "a measured one from the Crystallography Open Database"}, "values": {"net_doping_per_cm3": [1e+18, 1e+19, 1e+20, 1e+21], "seebeck_coefficient_microvolt_per_K": {"300 K": [-777, -579, -381, -189], "600 K": [-853, -655, -457, -261], "900 K": [-888, -689, -491, -293]}, "seebeck_coefficient_with_scattering_by_density_of_states_microvolt_per_K": {"300 K": [-739, -541, -345, -166], "600 K": [-838, -640, -442, -250], "900 K": [-879, -681, -483, -286]}, "seebeck_coefficient_by_axis_microvolt_per_K": {"best conducting": {"300 K": [-787, -588, -391, -200], "600 K": [-865, -667, -469, -272], "900 K": [-897, -698, -500, -302]}, "second": {"300 K": [-751, -552, -354, -156], "600 K": [-805, -607, -408, -210], "900 K": [-840, -642, -444, -246]}, "third": {"300 K": [-770, -572, -374, -180], "600 K": [-840, -642, -443, -247], "900 K": [-877, -679, -480, -282]}}, "conductivity_over_relaxation_time_1e18_per_ohm_m_s": {"300 K": [0.0078, 0.078, 0.77, 7.1], "600 K": [0.0063, 0.063, 0.63, 6.1], "900 K": [0.0057, 0.057, 0.57, 5.6]}, "conductivity_over_relaxation_time_by_axis_1e18_per_ohm_m_s": {"best conducting": {"300 K": [0.016, 0.16, 1.6, 15], "600 K": [0.015, 0.14, 1.4, 14], "900 K": [0.014, 0.14, 1.4, 14]}, "second": {"300 K": [0.0055, 0.055, 0.54, 4.7], "600 K": [0.0033, 0.033, 0.33, 3.0], "900 K": [0.0024, 0.024, 0.24, 2.2]}, "third": {"300 K": [0.0016, 0.016, 0.15, 1.4], "600 K": [0.0012, 0.012, 0.12, 1.1], "900 K": [0.001, 0.01, 0.099, 0.96]}}, "fermi_level_above_the_conduction_band_bottom_eV": {"300 K": [-0.18, -0.12, -0.06, 0.01], "600 K": [-0.4, -0.29, -0.17, -0.04], "900 K": [-0.65, -0.47, -0.29, -0.1]}, "conductivity_mass_in_electron_masses": {"300 K": [3.6, 3.6, 3.7, 4.0], "600 K": [4.5, 4.5, 4.5, 4.6], "900 K": [4.9, 4.9, 4.9, 5.0]}, "seebeck_mass_in_electron_masses": {"300 K": [9.0, 9.0, 9.0, 8.7], "600 K": [8.1, 8.1, 8.1, 8.0], "900 K": [7.1, 7.1, 7.0, 6.9]}, "highest_power_factor_over_relaxation_time_1e10_W_per_m_K2_s": {"300 K": 25, "600 K": 42, "900 K": 48}, "doping_at_that_power_factor_per_cm3": {"300 K": 1e+21, "600 K": 1e+21, "900 K": 1e+21}, "seebeck_coefficient_at_that_power_factor_microvolt_per_K": {"300 K": -189, "600 K": -261, "900 K": -293}, "gap_of_these_bands_eV": 3.0}, "ground_state": {"method": "r²SCAN", "program": "dft", "energy_above_hull_meV_per_atom": 13, "magnetic_order": "none"}, "notes_on_the_results": {"notes": ["The bands have a gap of 3.00 eV, against a gap of 3.00 eV without spin–orbit coupling.", "Within 0.3 eV of their bottom, the conduction bands have minima at a point near k = (0.61, 0.39, −0.58) (4 valleys), at a point near k = (0.64, 0.46, 0.1) (2 valleys, 0.08 eV higher) and at the zone-boundary point k = (0, 0, 0.5) (one valley, 0.15 eV higher). Here k is in the reciprocal axes of the conventional cell. Valleys with a barrier of under 15 meV between them count as one.", "The highest power factor is sought among the dopings of 10¹⁷ to 10²¹ per cm³ that give the coefficient the carriers' own sign, and leave the Fermi level within 0.5 eV of the gap. At 300, 600 and 900 K it is still rising at one of those limits.", "The remaining notes are on the crystal's structure and ground state.", "The crystal lies 13 meV per atom above another structure of this formula, one built by analogy with a form of NiV₂O₆, in space group C2/c."]}, "run_times": {"this_property": ["r²SCAN+SOC single point with band energies, 2 runs (9 atoms, 108 k-points): 21 s (bands at 128 k-points) and 50 s (bands at 298 k-points) on 16 vCPUs (AMD EPYC).", "BoltzTraP2, band interpolation and Boltzmann transport (9 atoms, 12 bands, 390 irreducible k-points): 11 s on 4 vCPUs (AMD EPYC).", "BoltzTraP2, band interpolation and search for valleys (9 atoms, 12 bands, 390 irreducible k-points): 4 s on 4 vCPUs (AMD EPYC).", "Together these used 20 vCPU-minutes."]}}